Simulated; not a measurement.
{"formula": "C6H8N10O11", "space_group": "P-1", "property": "electric field gradients and quadrupole couplings", "method": {"name": "r²SCAN+rVV10", "program": "dft", "known_error": "In our tests on 74 crystals, 83 quadrupole couplings of various elements lay typically 10% from the measured ones, and within 25% four times in five, though small ones can be far off."}, "notes": ["The gradients are for atoms at rest. Vzz is the tensor's principal value of largest size. A coupling is the size of eQVzz/h, for the isotope's tabulated quadrupole moment Q (Stone, IAEA, INDC(NDS)-0833, 2021). A site's number counts its element's sites in the structure's order.", "Our tests had no ²H, and no ¹⁴N in a molecule. Where water or a CH₃, NH₃ or NH₄ group turns, a measured coupling is an average, and can be far smaller.", "The remaining notes are on the crystal's structure and ground state.", "In a crystal of molecules, the gap in r²SCAN+rVV10 was typically 35 to 45% narrower than by G₀W₀ in our tests."], "caution": "Some of these results are doubtful; see the notes after them.", "values": {"sites": {"C1": {"Vzz_1e21_V_per_m2": -2.26, "asymmetry": 0.64}, "C2": {"Vzz_1e21_V_per_m2": -2.3, "asymmetry": 0.8}, "C3": {"Vzz_1e21_V_per_m2": -4.32, "asymmetry": 0.47}, "C4": {"Vzz_1e21_V_per_m2": 1.04, "asymmetry": 0.48}, "C5": {"Vzz_1e21_V_per_m2": 1.07, "asymmetry": 0.38}, "C6": {"Vzz_1e21_V_per_m2": -4.25, "asymmetry": 0.45}, "H1": {"Vzz_1e21_V_per_m2": 2.79, "asymmetry": 0.01, "isotope": "2H", "quadrupole_coupling_size_MHz": 0.193, "highest_NQR_line_MHz": 0.145}, "H2": {"Vzz_1e21_V_per_m2": 2.93, "asymmetry": 0.02, "isotope": "2H", "quadrupole_coupling_size_MHz": 0.202, "highest_NQR_line_MHz": 0.153}, "H3": {"Vzz_1e21_V_per_m2": 3.09, "asymmetry": 0.02, "isotope": "2H", "quadrupole_coupling_size_MHz": 0.213, "highest_NQR_line_MHz": 0.161}, "H4": {"Vzz_1e21_V_per_m2": 2.84, "asymmetry": 0.01, "isotope": "2H", "quadrupole_coupling_size_MHz": 0.196, "highest_NQR_line_MHz": 0.147}, "H5": {"Vzz_1e21_V_per_m2": 2.98, "asymmetry": 0.02, "isotope": "2H", "quadrupole_coupling_size_MHz": 0.206, "highest_NQR_line_MHz": 0.155}, "H6": {"Vzz_1e21_V_per_m2": 2.94, "asymmetry": 0.03, "isotope": "2H", "quadrupole_coupling_size_MHz": 0.203, "highest_NQR_line_MHz": 0.154}, "H7": {"Vzz_1e21_V_per_m2": 2.97, "asymmetry": 0.01, "isotope": "2H", "quadrupole_coupling_size_MHz": 0.205, "highest_NQR_line_MHz": 0.154}, "H8": {"Vzz_1e21_V_per_m2": 3.0, "asymmetry": 0.01, "isotope": "2H", "quadrupole_coupling_size_MHz": 0.207, "highest_NQR_line_MHz": 0.156}, "O1": {"Vzz_1e21_V_per_m2": 18.2, "asymmetry": 0.43, "isotope": "17O", "quadrupole_coupling_size_MHz": 11.3, "highest_NQR_line_MHz": 3.27}, "O2": {"Vzz_1e21_V_per_m2": 21.8, "asymmetry": 0.79, "isotope": "17O", "quadrupole_coupling_size_MHz": 13.5, "highest_NQR_line_MHz": 3.7}, "O3": {"Vzz_1e21_V_per_m2": 20.8, "asymmetry": 0.95, "isotope": "17O", "quadrupole_coupling_size_MHz": 12.9, "highest_NQR_line_MHz": 3.43}, "O4": {"Vzz_1e21_V_per_m2": 20.2, "asymmetry": 0.58, "isotope": "17O", "quadrupole_coupling_size_MHz": 12.5, "highest_NQR_line_MHz": 3.55}, "O5": {"Vzz_1e21_V_per_m2": 21.8, "asymmetry": 0.81, "isotope": "17O", "quadrupole_coupling_size_MHz": 13.5, "highest_NQR_line_MHz": 3.68}, "O6": {"Vzz_1e21_V_per_m2": 20.6, "asymmetry": 0.98, "isotope": "17O", "quadrupole_coupling_size_MHz": 12.8, "highest_NQR_line_MHz": 3.39}, "O7": {"Vzz_1e21_V_per_m2": 20.4, "asymmetry": 1.0, "isotope": "17O", "quadrupole_coupling_size_MHz": 12.6, "highest_NQR_line_MHz": 3.33}, "O8": {"Vzz_1e21_V_per_m2": 20.2, "asymmetry": 0.53, "isotope": "17O", "quadrupole_coupling_size_MHz": 12.5, "highest_NQR_line_MHz": 3.57}, "O9": {"Vzz_1e21_V_per_m2": -20.9, "asymmetry": 0.93, "isotope": "17O", "quadrupole_coupling_size_MHz": 12.9, "highest_NQR_line_MHz": 3.46}, "O10": {"Vzz_1e21_V_per_m2": 20.5, "asymmetry": 0.97, "isotope": "17O", "quadrupole_coupling_size_MHz": 12.7, "highest_NQR_line_MHz": 3.38}, "O11": {"Vzz_1e21_V_per_m2": 21.2, "asymmetry": 0.89, "isotope": "17O", "quadrupole_coupling_size_MHz": 13.1, "highest_NQR_line_MHz": 3.54}, "N1": {"Vzz_1e21_V_per_m2": 10.2, "asymmetry": 0.79, "Vzz_axis": "at 62° to its shortest bond (to C)", "isotope": "14N", "quadrupole_coupling_size_MHz": 5.02, "highest_NQR_line_MHz": 4.76}, "N2": {"Vzz_1e21_V_per_m2": 1.88, "asymmetry": 0.63, "Vzz_axis": "at 31° to its shortest bond (to O)", "isotope": "14N", "quadrupole_coupling_size_MHz": 0.929, "highest_NQR_line_MHz": 0.843}, "N3": {"Vzz_1e21_V_per_m2": 10.2, "asymmetry": 0.85, "Vzz_axis": "at 63° to its shortest bond (to C)", "isotope": "14N", "quadrupole_coupling_size_MHz": 5.04, "highest_NQR_line_MHz": 4.85}, "N4": {"Vzz_1e21_V_per_m2": -0.169, "asymmetry": 0.46, "Vzz_axis": "towards a neighbouring H", "isotope": "14N", "quadrupole_coupling_size_MHz": 0.083, "highest_NQR_line_MHz": 0.072}, "N5": {"Vzz_1e21_V_per_m2": 1.55, "asymmetry": 0.79, "Vzz_axis": "at 26° to its shortest bond (to O)", "isotope": "14N", "quadrupole_coupling_size_MHz": 0.764, "highest_NQR_line_MHz": 0.725}, "N6": {"Vzz_1e21_V_per_m2": -0.18, "asymmetry": 0.88, "Vzz_axis": "at 44° to the line to its nearest atom, an H", "isotope": "14N", "quadrupole_coupling_size_MHz": 0.089, "highest_NQR_line_MHz": 0.086}, "N7": {"Vzz_1e21_V_per_m2": -11.1, "asymmetry": 0.72, "Vzz_axis": "at 29° to its shortest bond (to C)", "isotope": "14N", "quadrupole_coupling_size_MHz": 5.5, "highest_NQR_line_MHz": 5.11}, "N8": {"Vzz_1e21_V_per_m2": 1.86, "asymmetry": 0.51, "Vzz_axis": "at 32° to its shortest bond (to O)", "isotope": "14N", "quadrupole_coupling_size_MHz": 0.917, "highest_NQR_line_MHz": 0.804}, "N9": {"Vzz_1e21_V_per_m2": -11.2, "asymmetry": 0.72, "Vzz_axis": "at 28° to its shortest bond (to C)", "isotope": "14N", "quadrupole_coupling_size_MHz": 5.53, "highest_NQR_line_MHz": 5.14}, "N10": {"Vzz_1e21_V_per_m2": 1.75, "asymmetry": 0.55, "Vzz_axis": "at 30° to its shortest bond (to O)", "isotope": "14N", "quadrupole_coupling_size_MHz": 0.863, "highest_NQR_line_MHz": 0.766}}}, "structure": {"cell": {"a": 7.512, "b": 9.236, "c": 10.416, "alpha": 93.31, "beta": 105.45, "gamma": 100.14}, "sites": [["C", "2i", 0.0803, 0.2481, 0.4024], ["C", "2i", 0.1417, 0.9706, 0.6878], ["C", "2i", 0.2139, 0.1022, 0.9291], ["C", "2i", 0.245, 0.0782, 0.7984], ["C", "2i", 0.2427, 0.3541, 0.4013], ["C", "2i", 0.3606, 0.357, 0.3107], ["H", "2i", 0.1434, 0.4863, 0.8855], ["H", "2i", 0.1243, 0.659, 0.936], ["H", "2i", 0.1459, 0.8092, 0.38], ["H", "2i", 0.2667, 0.7215, 0.2991], ["H", "2i", 0.3098, 0.5876, 0.012], ["H", "2i", 0.2714, 0.9009, 0.2858], ["H", "2i", 0.2902, 0.6349, 0.8581], ["H", "2i", 0.3784, 0.8458, 0.4339], ["O", "2i", 0.0038, 0.1342, 0.3066], ["O", "2i", 0.0706, 0.2848, 0.8504], ["O", "2i", 0.0776, 0.2372, 0.0541], ["O", "2i", 0.1434, 0.4114, 0.5681], ["O", "2i", 0.2312, 0.5379, 0.2138], ["O", "2i", 0.228, 0.0117, 0.1316], ["O", "2i", 0.323, 0.8976, 0.9808], ["O", "2i", 0.3481, 0.1144, 0.6287], ["O", "2i", 0.4097, 0.7499, 0.7439], ["O", "2i", 0.4526, 0.4684, 0.1413], ["O", "2i", 0.4461, 0.157, 0.3969], ["N", "2i", 0.0211, 0.2822, 0.5047], ["N", "2i", 0.1184, 0.2117, 0.9484], ["N", "2i", 0.204, 0.9929, 0.5844], ["N", "2i", 0.2154, 0.5928, 0.9215], ["N", "2i", 0.2563, 0.0002, 0.0197], ["N", "2i", 0.266, 0.8205, 0.3496], ["N", "2i", 0.2772, 0.4535, 0.5039], ["N", "2i", 0.3527, 0.4579, 0.2192], ["N", "2i", 0.3724, 0.1649, 0.7593], ["N", "2i", 0.4728, 0.2523, 0.319]], "relaxed_in": "r²SCAN+rVV10", "starting_structure": "a measured one from the Crystallography Open Database"}, "ground_state": {"method": "r²SCAN+rVV10", "program": "dft", "energy_above_hull_meV_per_atom": 648, "magnetic_order": "none"}, "notes_on_the_results": {"notes": ["By Löwdin's projections, N3's p orbital along the axis of Vzz holds 0.88 electrons, and the two across it 1.37 each on average; N7's p orbital along the axis of Vzz holds 1.52 electrons, and the two across it 1.02 each on average; N9's p orbital along the axis of Vzz holds 1.52 electrons, and the two across it 1.01 each on average. These counts move charge from anions to cations, so they compare only between sites with like neighbours, and to about 0.03 electron. In our tests such counts followed large changes of a gradient, but not always those of about 10%.", "Where the asymmetry is near 1, Vzz's sign and axis say little."]}, "run_times": {"this_property": ["r²SCAN+rVV10 single point with electric field gradients (70 atoms, 60 k-points): 61 s on 16 vCPUs (Intel Xeon).", "r²SCAN+rVV10 single point (70 atoms, 60 k-points): 76 s on 16 vCPUs (Intel Xeon).", "Together these used 37 vCPU-minutes."]}}